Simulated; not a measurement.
{"formula": "VB2", "space_group": "P6/mmm", "property": "the elastic constants, and the bulk, shear and Young's moduli", "method": {"name": "small strains, starting from the crystal as relaxed in revPBE+D3", "program": "our DFT code", "run_in": "revPBE+D3", "as_run": ["Our DFT code strained the relaxed crystal, in revPBE+D3."], "in_general": "The cell is strained slightly along each independent direction, its atoms are relaxed, and the elastic constants are read from the stresses, in the ground state's own method and magnetic order. The moduli are Hill's means for a dense polycrystal at 0 K. They say how a perfect crystal gives at first, and nothing of when it yields or breaks. Our DFT code, VASP or ABINIT gives the forces and stresses, and our own scripts fit the constants to them. Outside our DFT code they also relax the atoms, and they correct VASP's stress for its cutoff."}, "notes": ["Our DFT code strained the relaxed crystal, in revPBE+D3."], "structure": {"cell": {"a": 2.955, "c": 2.961}, "sites": [["V", "1a", 0, 0, 0], ["B", "2d", "1/3", "2/3", 0.5]], "relaxed_in": "revPBE+D3", "starting_structure": "a measured one from the Crystallography Open Database"}, "values": {"bulk_modulus_in_GPa": 310, "shear_modulus_in_GPa": 277, "Young's_modulus_in_GPa": 641}, "notes_on_the_results": {"notes": ["Elastic constants in GPa (atoms relaxed under strains of about 2%, x along a and y in the plane of a and b): C₁₁ = 749, C₁₂ = 121, C₁₃ = 136, C₃₃ = 534, C₄₄ = 270.", "A polycrystal, by Hill's mean: bulk modulus 310 GPa, shear modulus 277 GPa, Young's modulus 641 GPa, Poisson's ratio 0.16."]}, "run_times": {"this_calculation": ["Our DFT code, revPBE+D3 relaxation in a fixed cell for the elastic constants, 2 runs (3 atoms, 25×25×25 k-mesh, 1 step): 2 to 3 s each on 4 vCPUs (AMD EPYC).", "Our DFT code, revPBE+D3 relaxation in a fixed cell for the elastic constants, 2 runs (3 atoms, 25×25×25 k-mesh): 9 s (3 steps) and 30 s (4 steps) on 16 vCPUs.", "Together these used 11 vCPU-minutes."]}}